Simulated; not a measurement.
{"film": "amorphous Ga₂O₃", "defect": "one Cl in place of an O", "method": "Plane-wave PAW DFT in our DFT code, at the one k-point (¼, ¼, ¼) and at the film's own fixed lattice. r²SCAN found the structures, with the middle of a smooth cutoff at 330 eV in the searches and then at 540 eV. HSE06, DD-PBE0 and HISS are single points at those structures, at 510 eV. DD-PBE0 has 1/ε∞ = 0.307 of exact exchange, by the film's calculated ε∞, and HISS is a double range-separated hybrid. An even number of electrons was relaxed without spin, and then tested for a lower magnetic state in r²SCAN, but not in the hybrids. \"HSE06, relaxed\" is no single point, but has each structure converged again in HSE06. At each charge DFT relaxed starting structures about the site. Where a first round of those gave a form of the wanted sort, with an even number of electrons, a learned potential proposed more. The lowest form of that sort was taken, which needn't be the lowest in the cell. Where hops were searched, it then settled, step by step, into any lower minimum that it reaches with its charge kept, either over less than 0.2 eV or, if that minimum is no hop away, by a way no higher than its lowest hop. The film wasn't annealed about it. At +1 it's the ion Cl⁻ at the chosen O's site, or within 2.5 Å of it. At −1, r²SCAN searched for a form that traps two further electrons on metals, of which one lies within 4.2 Å of that site or of the ion. Where there is none, or the level (+1/−1) lies over the conduction edge, it's a shallow donor as far as this search shows, and any such trap is at most metastable. Its starts had the ion at or beside its site, so that form and level are for an ion that has had no time to diffuse away. Parting into a neutral vacancy and a distant ion is often lower, and is estimated apart, where both were calculated. That adds the vacancy's formation energy to that of the added ion that is its cell's lowest in r²SCAN, with no interaction or barrier. Charge 0 wasn't searched, since all three traps of one electron that we tested gave it to the band in a larger cell. A formation energy has the Fermi level at the same method's conduction edge, counts Cl from ½Cl₂ and O from ½O₂ at rest, and has Kumagai and Oba's correction for a charge's images. A level (q/q′) is the Fermi level at which those charges' lowest forms tie. Unless they say otherwise, levels are counted from the same method's conduction edge in the perfect cell, with its atoms at rest, so a positive one is in the band. The valence edge is that cell's highest filled level, and a level under it means that the holes would rather be in the band. Two charges' forms may lie at different places, and what is calculated from both then includes the energy of that move. A site that has no such form, as one that traps nothing, has no value. Two sites that lead to one form count once. Each quantity is over the sites that have it in all the methods shown, if there are at least four, and a method that lacks over a fifth of its sites isn't shown. Any groups are by the metals about the defect's anion, or for a level or a filling about the O that was taken out.", "film's_making": "The film is modelled by 8 cubic, periodic and stoichiometric cells of 180 atoms, with no surface and no hydrogen of their own. A learned potential cooled each from a melt, at 10 K/ps from 1,900 to 700 K, at no pressure. r²SCAN relaxed the cells to zero pressure, though a cube keeps a shear stress of about 1 GPa, and aged them: it put a vacancy (neutral, and +2) or a proton at each O, or a hydride beside each metal atom, relaxed, undid that and relaxed again, and kept any form that was over 0.04 eV lower with no O–O or metal–metal bond. A wider search can still find lower ones. A sputtered or ALD film isn't made so, and its structure may differ.", "known_errors": {"levels": "At 30 sites of ten such defects in three compositions, r²SCAN's search was repeated with up to twice the starts and other random shakes. Of their 55 forms, 51 kept their energy within 0.05 eV. The other four differed by 0.3 to 0.5 eV (20 to 35% of r²SCAN's mean gap), two each way, so a search can miss a lower form. The two that fell were among the five traps beside F or Cl, so the level (+1/−1) may well be too high, there by 0.15 eV. In cells four times as large, relaxed again in r²SCAN at the lower cutoff and with no new search, 55 formation energies moved by 0.13 eV, and 39 levels by 0.12 (root mean squares; both about 9% of that gap). Those of charged added O, of two holes and of two trapped electrons moved by up to 0.5. At the same structures, 16 r²SCAN levels differed in VASP by 0.04 eV, and 47 formation energies by 0.08 (root mean squares; 3 and 6% of that gap). At 15 sites this defect's formation energy at +1 was higher there, by 0.13 eV (9%) on average, for a reason that we haven't traced. From each method's conduction edge, 27 two-electron levels of added O, and of N, F or Cl in an O's place, lay on average 0.60 eV higher in r²SCAN than in the RPA with G₀W₀'s edge, and 0.42 higher in HSE06 (20 and 14% of G₀W₀'s gap). DD-PBE0's and HISS's differed from the RPA's by 2 and 4% of it (root mean squares)."}, "lab_check": {"levels": "No energy or level of this defect in an amorphous film was compared with a measurement, so those and their trends with composition are unchecked. In crystals, the enthalpies of making ZnCl₂, GaCl₃ and InCl₃ from their metals' oxides and Cl₂, with O₂ given off, were compared with measured ones, at 298 K and with r²SCAN's harmonic modes. HSE06's were 0.06 eV off for each Cl (a root mean square; 25% of these small enthalpies), within our bar of 0.2 eV, r²SCAN's 28%, DD-PBE0's 24% and HISS's 9%. HSE06's changes between metals were off by 12% of the measured changes, within our bar of 50%. None has dispersion, which would lower these open crystals, so errors may cancel there. HSE06's gap of amorphous InGaZnO₄ is 21% under measured ones, and DD-PBE0's and HISS's are 8 to 9% over."}, "density_g/cm³": 5.26, "sites": "8 in 8 cells, each an O that was chosen at random, apart from its cell's others", "of_which_had_their_hops_searched,_and_so_could_settle_lower": 7, "mean_gap_eV": {"r²SCAN": 2.41, "HSE06": 3.57, "DD-PBE0": 4.87, "HISS": 4.62, "HSE06, relaxed": 3.6}, "sites_with_a_form_from_r²SCAN's_search,_by_charge": {"+1": 8, "−1": 8}, "sites_with_both_even_charges,_by_the_stablest_at_the_conduction_edge": {"r²SCAN": {"+1": 7, "−1": 1}, "HSE06": {"−1": 4, "+1": 4}, "DD-PBE0": {"−1": 8}, "HISS": {"−1": 8}, "HSE06, relaxed": {"−1": 4, "+1": 4}}, "the level (+1/−1) from the conduction edge, in eV": {"sites": 8, "mean": {"r²SCAN": 0.26, "HSE06": 0.01, "DD-PBE0": -0.5, "HISS": -0.31, "HSE06, relaxed": -0.02}, "standard_deviation": {"r²SCAN": 0.2, "HSE06": 0.2, "DD-PBE0": 0.19, "HISS": 0.2, "HSE06, relaxed": 0.2}, "least": {"r²SCAN": -0.07, "HSE06": -0.3, "DD-PBE0": -0.78, "HISS": -0.53, "HSE06, relaxed": -0.35}, "most": {"r²SCAN": 0.49, "HSE06": 0.26, "DD-PBE0": -0.26, "HISS": -0.03, "HSE06, relaxed": 0.23}}, "the formation energy at charge +1, in eV": {"sites": 8, "mean": {"r²SCAN": 3.13, "HSE06": 3.49, "DD-PBE0": 4.0, "HISS": 3.97, "HSE06, relaxed": 3.52}, "standard_deviation": {"r²SCAN": 0.43, "HSE06": 0.4, "DD-PBE0": 0.38, "HISS": 0.37, "HSE06, relaxed": 0.4}, "least": {"r²SCAN": 2.82, "HSE06": 3.21, "DD-PBE0": 3.73, "HISS": 3.64, "HSE06, relaxed": 3.22}, "most": {"r²SCAN": 4.07, "HSE06": 4.35, "DD-PBE0": 4.8, "HISS": 4.66, "HSE06, relaxed": 4.37}}, "the formation energy at charge −1, in eV": {"sites": 8, "mean": {"r²SCAN": 3.65, "HSE06": 3.52, "DD-PBE0": 3.0, "HISS": 3.34, "HSE06, relaxed": 3.49}, "standard_deviation": {"r²SCAN": 0.6, "HSE06": 0.62, "DD-PBE0": 0.65, "HISS": 0.7, "HSE06, relaxed": 0.62}, "least": {"r²SCAN": 2.92, "HSE06": 2.82, "DD-PBE0": 2.35, "HISS": 2.57, "HSE06, relaxed": 2.79}, "most": {"r²SCAN": 4.81, "HSE06": 4.69, "DD-PBE0": 4.22, "HISS": 4.6, "HSE06, relaxed": 4.66}, "HSE06's_mean_by_the_metals": {"Ga": "3.21 at 4 sites", "Ga2": "3.53 at 3 sites"}}, "the Fermi level at which the ion at charge +1 would take two electrons and part into a neutral vacancy and a distant ion, from the conduction edge, in eV": {"sites": 7, "mean": {"r²SCAN": -0.14, "HSE06": -0.38, "DD-PBE0": -0.89, "HISS": -0.7, "HSE06, relaxed": -0.41}, "standard_deviation": {"r²SCAN": 0.15, "HSE06": 0.12, "DD-PBE0": 0.11, "HISS": 0.14, "HSE06, relaxed": 0.12}, "least": {"r²SCAN": -0.34, "HSE06": -0.52, "DD-PBE0": -1.07, "HISS": -0.96, "HSE06, relaxed": -0.54}, "most": {"r²SCAN": 0.05, "HSE06": -0.21, "DD-PBE0": -0.74, "HISS": -0.57, "HSE06, relaxed": -0.23}}, "the energy of filling the same site's vacancy from ½Cl₂, from charge 0 to +1, with electrons at the conduction edge, in eV": {"sites": 7, "mean": {"r²SCAN": -0.95, "HSE06": -0.41, "DD-PBE0": -0.02, "HISS": -0.35, "HSE06, relaxed": -0.38}, "standard_deviation": {"r²SCAN": 0.53, "HSE06": 0.44, "DD-PBE0": 0.37, "HISS": 0.27, "HSE06, relaxed": 0.44}, "least": {"r²SCAN": -1.54, "HSE06": -0.94, "DD-PBE0": -0.5, "HISS": -0.72, "HSE06, relaxed": -0.9}, "most": {"r²SCAN": -0.16, "HSE06": 0.26, "DD-PBE0": 0.56, "HISS": 0.06, "HSE06, relaxed": 0.29}}, "the energy of filling the same site's vacancy from ½Cl₂, from charge +2 to +1, with electrons at the conduction edge, in eV": {"sites": 7, "mean": {"r²SCAN": -2.38, "HSE06": -2.34, "DD-PBE0": -2.99, "HISS": -2.99, "HSE06, relaxed": -2.37}, "standard_deviation": {"r²SCAN": 0.89, "HSE06": 0.9, "DD-PBE0": 0.9, "HISS": 0.95, "HSE06, relaxed": 0.9}, "least": {"r²SCAN": -3.46, "HSE06": -3.4, "DD-PBE0": -4.12, "HISS": -4.19, "HSE06, relaxed": -3.42}, "most": {"r²SCAN": -0.88, "HSE06": -0.89, "DD-PBE0": -1.6, "HISS": -1.66, "HSE06, relaxed": -0.91}}}